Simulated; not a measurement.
{"formula": "Ir4SnBi12", "space_group": "Im-3", "property": "Mössbauer parameters", "of": {"nucleus": "193Ir"}, "method": {"name": "r²SCAN+rVV10", "program": "our DFT code", "known_error": "In our tests its isomer shifts missed 7 measured ones by 0.12 mm/s on average, of a range of 2.5, but none was in an alloy."}, "notes": ["The parameters are for atoms at rest. They are calculated with harder PAW data than usual. Velocities are for the γ ray of 73 keV. The splitting has the sign of eQVzz, for the ground level's tabulated quadrupole moment Q of +751 mb (Stone, IAEA, INDC(NDS)-0833, 2021).", "The isomer shift is against Ir metal, from the density at the nucleus by a straight line that is fitted to the measured shifts of 7 sites. So few sites make the known error itself unsure, and five of them are complex ions, which we calculated in salts of our own choice. We have compared this nucleus's splitting with measurement in only one oxide, where they agreed.", "Spin–orbit coupling is left out, which can move the gradients at and beside Ir, Sn and Bi. In our tests it moved some heavy elements' by next to nothing, and Bi's in Bi₂Se₃ by over half.", "In our repeats, our DFT code's and VASP's largest splittings of this nucleus differed by over a quarter in 8 of 34 crystals."], "values": {"sites": {"Ir": {"isomer_shift_mm_per_s": -0.71}}}, "structure": {"cell": {"a": 9.731}, "sites": [["Ir", "8c", 0.25, 0.25, 0.25], ["Sn", "2a", 0, 0, 0], ["Bi", "24g", 0, 0.1562, 0.3329]], "relaxed_in": "r²SCAN+rVV10", "starting_structure": "a calculated one from the Alexandria database"}, "ground_state": {"method": "r²SCAN+rVV10", "program": "our DFT code", "energy_above_hull_meV_per_atom": 57, "magnetic_order": "none"}, "notes_on_the_results": {"notes": ["At Ir, a coarser mesh of k-points changes the quadrupole splitting by 0.06 mm/s.", "So its gradient, in 10²¹ V/m², isn't given as a value: Vzz = +0.77 along ⟨111⟩ and η = 0.", "By Löwdin's projections, Ir's d orbitals hold 8.21 electrons, and dxy + dx²−y² − (dxz + dyz)/2 − dz² is −0.04, with z along the axis of Vzz. These counts move charge from anions to cations, so they compare only between sites with like neighbours, and to about 0.03 electron. A positive imbalance makes Vzz more positive, but uneven p orbitals, which aren't counted, often outweigh it."]}, "run_times": {"this_property": ["Our DFT code, r²SCAN+rVV10 single point with electric field gradients, 2 runs (17 atoms, 800 eV cutoff): 52 s (6×6×6 k-mesh) and 85 s (8×8×8 k-mesh) on 16 vCPUs (Intel Xeon).", "Our DFT code, r²SCAN+rVV10 single point (17 atoms, 6×6×6 k-mesh): 25 s on 16 vCPUs (Intel Xeon).", "Together these used 43 vCPU-minutes."]}}